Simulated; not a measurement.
{"formula": "Sm4Co3Ga16", "space_group": "P4/mmm", "property": "orbital make-up of the electronic states", "method": {"name": "r²SCAN, with Löwdin's projections of the states", "program": "our DFT code", "known_error": "In our tests on 61 crystals, our DFT code and VASP agreed within 0.05 eV on a centre and 1 point on a share nine times in ten, but another choice of orbitals often changes a share by 10 to 60% of itself, and typically moves a centre by 0.1 eV, or by 0.3 for an early metal's d and 0.7 for a metal's p."}, "notes": ["Our DFT code projects the states on free atoms' orbitals, made orthogonal by Löwdin's method, and our own script averages over energy, so counts and shares are approximate.", "A shell's centre is the mean energy of the middle 80% of its filled states, over all its element's atoms, and its marks are the means around their 10% and 90% points. Its count includes its share of the bonds, so a formally empty shell has one too.", "Energies are from the Fermi level, and states are counted down to −12 eV, or −17 for Sm 5d, Ga 4s and Ga 4p. A shell may have gaps between its marks, so its centre is a mean and needn't be a level. Weight in a distant band can pull a mark far out, and the centre too.", "Densities of states are of both spins, and are converged to about 5%, except beside narrow peaks and in dips. Those at the Fermi level are averaged over about 0.1 eV, so beside a steep edge they take in its tail.", "The rest of the states lies in shells that aren't named, such as most elements' outer s, or in no orbital, as between the atoms. Most metals' empty p shells aren't projected on, so their neighbours' counts and shares take in part of that weight.", "The d shell of Sm is wide enough to take in part of the neighbours' states, so its weight in the filled states and at the Fermi level can be too high.", "The remaining notes are on the crystal's structure and ground state.", "Sm is calculated as trivalent, with its 4f electrons held in the core, so their moment and levels are left out. Its PAW file is pslibrary's, regenerated with an added f projector that was set by agreement with VASP."], "values": {"filled_shells": {"Sm 5d": {"electrons_per_atom": 2.5, "centre_eV": -2.83, "lower_mark_eV": -6.9, "upper_mark_eV": -0.7}, "Co 3d": {"electrons_per_atom": 8.0, "centre_eV": -1.65, "lower_mark_eV": -3.0, "upper_mark_eV": -0.7}, "Ga 4s": {"electrons_per_atom": 1.1, "centre_eV": -6.42, "lower_mark_eV": -9.6, "upper_mark_eV": -3.0}, "Ga 4p": {"electrons_per_atom": 2.0, "centre_eV": -3.34, "lower_mark_eV": -8.0, "upper_mark_eV": -0.8}}, "states_at_the_fermi_level_per_eV_per_atom": 0.17, "mean_states_per_eV_per_atom_in_ranges_from_the_fermi_level": {"−1.5 to 0 eV": 0.63, "−0.3 to 0 eV": 0.22, "0 to 0.3 eV": 0.18, "0 to 1.5 eV": 0.35}, "shares_at_the_fermi_level_percent": {"Ga 4p": 45, "Co 3d": 25, "Sm 5d": 19, "Ga 4s": 8, "the rest": 3}, "states_at_the_fermi_level_per_eV_per_atom_of_its_element": {"Sm 5d": 0.18, "Co 3d": 0.33, "Ga 4s": 0.019, "Ga 4p": 0.11}}, "structure": {"cell": {"a": 6.026, "c": 11.132}, "sites": [["Sm", "4i", 0, 0.5, 0.196], ["Co", "1a", 0, 0, 0], ["Co", "2e", 0, 0.5, 0.5], ["Ga", "2g", 0, 0, 0.2196], ["Ga", "2h", 0.5, 0.5, 0.1916], ["Ga", "4j", 0.281, 0.281, 0], ["Ga", "8r", 0.2488, 0.2488, 0.3869]], "relaxed_in": "r²SCAN", "starting_structure": "a measured one from the Crystallography Open Database"}, "ground_state": {"method": "r²SCAN", "program": "our DFT code", "energy_above_hull_meV_per_atom": 0, "magnetic_order_without_4f_moments": "none"}, "notes_on_the_results": {"notes": ["Within 1.5 eV of the Fermi level the density of states, per eV and atom and averaged over about 0.1 eV, is highest (0.96) at −1.05 eV. It stays above half of that from −2.78 to −0.43 eV, which reaches beyond those 1.5 eV. Within 1.5 eV of the Fermi level it is lowest (0.17) at the Fermi level."]}, "run_times": {"this_property": ["Our DFT code, r²SCAN single point with density of states (23 atoms, 144 k-points, 726-point k-mesh for the density of states): 74 s on 16 vCPUs (AMD EPYC)."]}}